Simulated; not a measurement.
{"formula": "Ba2In2Si3O10S", "space_group": "Pca2_1", "property": "elastic stiffness", "method": {"name": "r²SCAN, from the stresses under strains of about 1% with the atoms relaxed, at 0 K", "program": "dft", "known_error": "In our tests of r²SCAN on semiconductors and insulators without moments, the bulk modulus was typically 6% from the measured one (167 crystals), and the shear modulus 4%, mostly too high (57)."}, "notes": ["The constants are the independent ones, in Voigt's notation, with x along a and y in the plane of a and b.", "The first three moduli are a polycrystal's, as Hill's means of Reuss's and Voigt's bounds, and they give the sound speeds and the Debye temperature. The hydrostatic bulk modulus is a single crystal's, in the limit of zero pressure. The minimum conductivity is Cahill's estimate of what vibrations alone would carry in the same solid fully disordered, at high temperature, and isn't the crystal's.", "An elastically stable crystal can still have unstable vibrations.", "The remaining notes are on the crystal's structure and ground state.", "The gap in r²SCAN is typically 20 to 30% too narrow, by our tests."], "structure": {"cell": {"a": 23.124, "b": 5.307, "c": 8.812}, "sites": [["Ba", "4a", 0.0936, 0.1276, 0], ["Ba", "4a", 0.2248, 0.1432, 0.3487], ["In", "4a", 0.0646, 0.1187, 0.5187], ["In", "4a", 0.1516, 0.5443, 0.6792], ["Si", "4a", 0.0121, 0.6284, 0.7426], ["Si", "4a", 0.1071, 0.6213, 0.3047], ["Si", "4a", 0.2037, 0.6197, 0.0543], ["O", "4a", 0.0114, 0.7655, 0.9066], ["O", "4a", 0.0141, 0.8249, 0.6029], ["O", "4a", 0.0503, 0.5175, 0.2154], ["O", "4a", 0.0633, 0.4162, 0.7328], ["O", "4a", 0.1067, 0.9221, 0.3237], ["O", "4a", 0.1164, 0.4535, 0.4569], ["O", "4a", 0.1609, 0.5258, 0.1963], ["O", "4a", 0.1776, 0.4781, 0.905], ["O", "4a", 0.2032, 0.9204, 0.0502], ["O", "4a", 0.2352, 0.4807, 0.5901], ["S", "4a", 0.1532, 0.0051, 0.6746]], "relaxed_in": "r²SCAN", "starting_structure": "a calculated one from the Materials Project"}, "values": {"bulk_modulus_GPa": 89.9, "shear_modulus_GPa": 44.5, "young_modulus_GPa": 115, "poisson_ratio": 0.29, "elastically_stable": true, "elastic_constants_GPa": {"C11": 188, "C12": 64.6, "C13": 68.8, "C22": 115, "C23": 58.1, "C33": 144, "C44": 44.0, "C55": 54.1, "C66": 43.0}, "density_g_per_cm3": 4.8, "hydrostatic_bulk_modulus_GPa": 87.7, "bulk_modulus_bounds_GPa": [87.7, 92.2], "shear_modulus_bounds_GPa": [43.8, 45.2], "universal_anisotropy_index": 0.21, "bulk_over_shear_modulus": 2.02, "young_moduli_along_x_y_z_GPa": [140, 82.8, 106], "linear_compressibilities_along_x_y_z_per_TPa": [2.01, 5.7, 3.68], "longitudinal_sound_speed_km_per_s": 5.58, "transverse_sound_speed_km_per_s": 3.05, "mean_sound_speed_km_per_s": 3.4, "debye_temperature_K": 410, "minimum_lattice_thermal_conductivity_W_per_m_K": 1.1}, "measured": ["Measured on Ba2In2Si3O10S (orthorhombic): density 4.837 g/cm³ (calculated from X-ray cell).", "Measured on Ba2In2Si3O10S (orthorhombic): density 4.837 g/cm³ (X-ray density)."], "ground_state": {"method": "r²SCAN", "program": "dft", "energy_above_hull_meV_per_atom": 0, "magnetic_order": "none"}, "run_times": {"this_property": ["r²SCAN relaxation in a fixed cell for the elastic constants, 7 runs (72 atoms, 18 k-points): from 53 s (6 steps) to 2.1 min (8 steps) on 16 vCPUs (AMD EPYC), summing to 9.7 min."]}}